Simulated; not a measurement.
{"formula": "AgRh2Se4", "space_group": "Fd-3m", "property": "plasma frequency and Fermi velocity", "method": {"name": "r²SCAN", "program": "The DFT code and BoltzTraP2 26.3.1", "known_error": "In our tests on 28 metals, its plasma frequencies missed the measured ones by 13% in the median and were mostly too high, most of all in the magnets Fe and FeSn, at 1.7 and 2.6 times the measured."}, "notes": ["BoltzTraP2 interpolated the bands from 35 irreducible k-points. The sums over the Fermi surface are at 300 K, without spin–orbit coupling. The plasma frequency is Drude's, unscreened. All electrons are taken to have one mean free path λ, which isn't calculated. Correlations that make electrons heavier are left out."], "values": {"plasma_frequency_eV": 1.96, "rms_fermi_velocity_1e5_m_per_s": 1.98, "resistivity_times_mean_free_path_1e-16_ohm_m2": 27.2}, "structure": {"origin_choice": 2, "cell": {"a": 10.58}, "sites": [["Ag", "8a", 0.125, 0.125, 0.125], ["Rh", "16d", 0.5, 0.5, 0.5], ["Se", "32e", 0.2654, 0.2654, 0.2654]], "relaxed_in": "r²SCAN", "starting_structure": "a calculated one from the Open Quantum Materials Database"}, "ground_state": {"method": "r²SCAN", "program": "dft", "energy_above_hull_meV_per_atom": 6, "magnetic_order": "none"}, "notes_on_the_results": {"notes": ["On their own k-mesh, these sums have 0.79 states per eV and atom at the Fermi level."]}, "run_times": {"this_property": ["r²SCAN single point with band energies, 2 runs (14 atoms, 6×6×6 k-mesh): 9 s (bands at 20 k-points) and 11 s (bands at 35 k-points) on 4 vCPUs (AMD EPYC).", "r²SCAN single point with band energies (14 atoms, 6×6×6 k-mesh, bands at 320 k-points): 20 s on 16 vCPUs (Intel Xeon).", "BoltzTraP2, band interpolation and Boltzmann transport, 2 runs (14 atoms, 5 bands): 3 s (20 irreducible k-points) and 3 s (35 irreducible k-points) on 4 vCPUs (AMD EPYC).", "Together these used 7.1 vCPU-minutes."]}}